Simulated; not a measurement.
{"formula": "Ba2AuScO6", "space_group": "R-3m", "property": "Mössbauer parameters", "of": {"nucleus": "197Au"}, "method": {"name": "r²SCAN", "program": "dft", "known_error": "Those of linear gold(I) were 11 to 38% too small, and those of square-planar gold(III) up to 1.9 mm/s off, most of all where the measured one is near zero."}, "notes": ["Spin–orbit coupling is left out, which can move the gradients at and beside Au. In our tests it moved some heavy elements' by next to nothing, and Bi's in Bi₂Se₃ by over half.", "The remaining notes are on the crystal's structure and ground state.", "In our tests on compounds of Rh, Ir, Pd, Pt or Au with oxygen or a halogen, the gap in r²SCAN was typically 30 to 50% narrower than HSE06's, which may itself be too wide."], "values": {"sites": {"Au1": {"isomer_shift_mm_per_s": null, "quadrupole_splitting_mm_per_s": -0.06, "Vzz_1e21_V_per_m2": -0.56, "asymmetry": 0, "Vzz_axis": "along c"}, "Au2": {"isomer_shift_mm_per_s": null, "quadrupole_splitting_mm_per_s": -0.12, "Vzz_1e21_V_per_m2": -1.15, "asymmetry": 0, "Vzz_axis": "along c"}}}, "structure": {"cell": {"a": 5.856, "c": 29.203}, "sites": [["Ba", "6c", 0, 0, 0.1302], ["Ba", "6c", 0, 0, 0.2852], ["Au", "3a", 0, 0, 0], ["Au", "3b", 0, 0, 0.5], ["Sc", "6c", 0, 0, 0.4065], ["O", "18h", 0.1554, 0.8446, 0.4573], ["O", "18h", 0.161, 0.839, 0.0388]], "relaxed_in": "r²SCAN", "starting_structure": "a calculated one from the Alexandria database"}, "ground_state": {"method": "r²SCAN", "program": "dft", "energy_above_hull_meV_per_atom": 21, "magnetic_order": "none"}, "notes_on_the_results": {"notes": ["The parameters are for atoms at rest. Velocities are for the γ ray of 77.3 keV. The splitting has the sign of eQVzz, for the ground level's tabulated quadrupole moment Q of +547 mb (Stone, IAEA, INDC(NDS)-0833, 2021). A site's number counts its element's sites in the structure's order.", "At Au1 the isomer shift comes out as +1.41 mm/s.", "At Au2 the isomer shift comes out as +1.89 mm/s.", "By Löwdin's projections in the DFT code, Au1's d orbitals hold 8.51 electrons, and dxy + dx²−y² − (dxz + dyz)/2 − dz² is −0.02, with z along the axis of Vzz; Au2's d orbitals hold 8.61 electrons, and dxy + dx²−y² − (dxz + dyz)/2 − dz² is +0.08, with z along the axis of Vzz. These counts move charge from anions to cations, so they compare only between sites with like neighbours, and to about 0.03 electron. A positive imbalance makes Vzz more positive, but uneven p orbitals, which aren't counted, often outweigh it.", "The isomer shift is against a source in Pt, from the density at the nucleus by a straight line that is fitted to the measured shifts of 12 sites. It misses those by nearly a fifth of their range, so the shift isn't given as a value."]}, "run_times": {"this_property": ["r²SCAN single point with electric field gradients (20 atoms, 196 k-points): 17 s on 4 vCPUs (Intel Xeon).", "r²SCAN single point (20 atoms, 196 k-points): 28 s on 4 vCPUs (AMD EPYC).", "Together these used 3.0 vCPU-minutes."]}}